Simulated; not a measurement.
{"formula": "AlNbO4", "space_group": "C2/m", "property": "core-level shift in X-ray photoemission", "of": {"line": "Al 2p", "reference": "aluminium, in space group 225"}, "method": {"name": "r²SCAN without spin–orbit coupling, with a core electron taken out of one atom in a supercell of 72 atoms, and the valence electrons relaxed (ΔSCF). Our own script subtracts the reference crystal's result", "program": "VASP 6.6.1, with our DFT code and pydefect 0.10.1 for a charged supercell's images", "known_error": "In our tests on 16 lines of oxides with a gap, 11 shifts were 0.4 to 1.5 eV above the measured ones, by 1.1 on average, and the others, which were Ti's and those of the narrow-gap Bi₂O₂Se, were up to 0.8 below them."}, "notes": ["The hole leaves the supercell charged. The screening part includes a correction of +0.55 eV for its periodic images, with the electrons' permittivity of 3.6 to 4.1 that our DFT code gives in r²SCAN.", "Where Al is bonded to oxygen or fluorine, as here, its line is less sure than usual. In our tests on oxides, a second code's shifts differed from VASP's by 0.3 to 0.5 eV.", "Counted from the valence band's top, as the known error's measurements of such crystals are too, a shift tells as much of that top as of the atom's charge. Counted from the Fermi level, as most spectra are, the line would lie higher by up to that top's real distance from the conduction band. The top is r²SCAN's, whose error differs between kinds of state, so a small shift between two crystals with unlike tops may be the functional's.", "A positive shift is a higher binding energy than the reference's. The initial-state part is from the level's depth in the ground state, and the screening part is positive where the hole is screened less well than in the reference. Satellites, vibrations and surfaces are left out.", "The level's depth is from the crystal's own cell, and the screening part from two runs of the supercell with the same settings, with the hole and without. There the hole's atom is a species of its own, and the others may have softer PAW files.", "The reference was calculated at its measured structure.", "The remaining notes are on the crystal's structure and ground state.", "In a wide-gap oxide of Ti, V, Nb, Ta, Mo or W, the gap in r²SCAN is typically 0 to 15% below the measured edge of absorption, by our tests."], "structure": {"cell": {"a": 12.135, "b": 3.766, "c": 6.482, "beta": 107.77}, "sites": [["Al", "4i", 0.2021, 0, 0.3235], ["Nb", "4i", 0.1047, 0, 0.7369], ["O", "4i", 0.0572, 0, 0.3624], ["O", "4i", 0.1409, 0, 0.0265], ["O", "4i", 0.2631, 0, 0.6418], ["O", "4i", 0.3575, 0, 0.2964]], "relaxed_in": "r²SCAN", "starting_structure": "a calculated one from the Materials Project"}, "values": {"binding_energy_from_the_valence_band_top_eV": 71.6, "binding_energy_shift_eV": -1.1, "initial_state_part_eV": -3.28, "screening_part_eV": 2.18, "counted_from": "the valence band's top", "reference_counted_from": "the Fermi level"}, "ground_state": {"method": "r²SCAN", "program": "our DFT code", "energy_above_hull_meV_per_atom": 0, "magnetic_order": "none"}, "run_times": {"this_property": ["Our DFT code, r²SCAN DFPT permittivity and Born charges with their ground state (12 atoms, 72 k-points, further k-points of its own for the field's response): 8 s on 16 vCPUs (AMD EPYC).", "pydefect, image-charge correction: 2 s on 4 vCPUs (Intel Xeon).", "Its runs, timed or not, include those on its reference."]}}